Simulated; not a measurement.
{"formula": "LaMgCu2Zn", "space_group": "I-4m2", "property": "optical response and colour of a metal", "method": {"name": "r²SCAN", "program": "dft", "known_error": "In our tests on 21 metals, its reflectance near 633 nm missed the measured one by 4 percentage points in the median, but by 19 to 28 in copper, TiN and AuAl₂, and in an earlier test by 38 in VN."}, "notes": ["The spectrum is that of independent particles, without local fields or spin–orbit coupling. The free electrons' damping isn't calculated, but taken as 0.1 eV. The transitions between bands are smeared by 0.1 eV, and their lifetimes, which would smooth peaks and dips, are left out.", "A reflectance is a flat surface's at normal incidence, and the colour is that of its mirror reflection in daylight. They and ε are means over polarisations. The film is free-standing and has that mean ε, and the sunlight is AM1.5G. The sphere is far smaller than the wavelength, and a value for a range is a mean over photon energy. The dip is the lowest clear local minimum from 390 to 750 nm, and its place is only rough.", "r²SCAN puts the filled d bands of Cu too high, so any transitions from them begin too low, in a true metal by some tenths of an eV. r²SCAN misplaces the f levels of La, so the transitions from or to them are unreliable.", "The lowest plasmon is taken as the first energy at which ε₁ rises through zero with an ε₂ under 2, or under 5 if that zero is sharp. The strongest peak of energy loss can lie far higher. Over 8 eV ε₁ often grazes zero, so the plasmon can be many eV wide, and another zero could have counted. Its energy hasn't been tested against measurement."], "values": {"unscreened_plasma_energy_of_free_electrons_eV": 5.51, "least_unscreened_plasma_energy_over_polarisations_eV": 5.4, "polarisation_of_plasmon_and_onset": "none, as they are those of the mean ε", "lowest_plasmon_eV": 11.61, "interband_onset_eV": null, "reflectance_percent": {"450 nm": 52, "550 nm": 66, "633 nm": 61, "650 nm": 61}, "permittivity_at_633_nm": {"ε1": -7.6, "ε2": 14}, "dip_in_reflectance": {"wavelength_nm": 650, "reflectance_percent": 61}, "interband_ε2": {"0.5 eV": 91, "0.75 eV": 54, "1 eV": 41, "1.25 eV": 22, "1.5 eV": 13, "2 eV": 14, "3 eV": 8.5, "5 eV": 4.6}, "plasmonic_quality_−ε1/ε2_at_633_nm": 0.53, "colour_CIELAB": {"L*": 84, "a*": -6, "b*": 11, "C*": 13}, "sunlight_absorbed_by_an_opaque_piece_percent": 30, "daylight_through_a_10_nm_film_percent": 32, "width_of_hyperbolic_range_eV": 0.0, "absorption_of_a_small_sphere_in_water_um2_per_um3": {"400 to 700 nm": 25, "700 to 1350 nm": 4.3}, "mean_interband_ε2_from_800_to_2500_nm": 40}, "structure": {"cell": {"a": 4.035, "c": 11.879}, "sites": [["La", "2a", 0, 0, 0], ["Mg", "2c", 0, 0.5, 0.25], ["Cu", "4e", 0, 0, 0.394], ["Zn", "2d", 0, 0.5, 0.75]], "relaxed_in": "r²SCAN", "starting_structure": "a calculated one from the Alexandria database"}, "ground_state": {"method": "r²SCAN", "program": "dft", "energy_above_hull_meV_per_atom": 50, "magnetic_order": "none"}, "notes_on_the_results": {"notes": ["The free electrons' plasma energy is 5.51 eV (5.6 across c and 5.4 along c). With the transitions between bands, the lowest plasmon lies at 11.61 eV, where the mean ε₁ rises through zero and ε₂, with the free electrons' part, is 0.66.", "Up to 8 eV, the mean ε₂ of the transitions between bands has a local peak of 14 at 2.0 eV. It is already over 1 at 0.3 eV, the lowest energy that is looked at, so no onset is given. A clear window, in which it stays under 1 just above the plasmon, is looked for only where the plasmon lies under 5 eV.", "At 633 nm, by axis, ε is −10 + 14i across c and −1.8 + 14i along c. Depending on the polarisation, it reflects 66% across c and 50% along c, a contrast of 16 points.", "The absorption of a small sphere of it in water has no strong, clear peak between 0.5 and 5 eV, but rises to 116 μm² per μm³ by 5 eV. The sphere's plasmon needs ε₁ near −3.5 and a small ε₂.", "From 3.06 eV to 3.70 eV, ε₁ is negative for one polarisation and positive for another. But to count as hyperbolic it has to be larger in size than ε₂ in both, and no such range is 0.05 eV wide. Within that stretch it comes nearest at 3.52 eV, where ε is −3.5 + 7.9i across c and 2.0 + 10i along c."]}, "run_times": {"this_property": ["r²SCAN single point with independent-particle optics (5 atoms, 800 k-points, 400-point k-mesh for the optics, 79 bands, k·p interpolation between the k-points): 46 s on 4 vCPUs (AMD EPYC)."]}}